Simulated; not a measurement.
{"formula": "Bi3ZrNbO9", "space_group": "P2_1", "property": "refractive index and optical absorption", "method": {"name": "r²SCAN by independent particles, moved to HSE06's gap, without excitons, local fields, phonons or spin–orbit coupling", "program": "dft", "known_error": "In our tests on 54 crystals with direct gaps over 1.2 eV, it missed the refractive index measured below the gap by 3% on average, while Abbe numbers were about a quarter too high, and absorption near the edge was often only half the measured."}, "notes": ["If p, d or f levels of Bi form a band edge, spin–orbit coupling mixes them, which can brighten a weak or forbidden transition, though not one that parity forbids, and can shrink the spread between polarisations.", "The onsets share the error of HSE06's gap. In our tests on 35 oxides of early transition metals to which it gave over 4 eV, HSE06's gap was always wider than the measured one, mostly an edge of absorption, by 1.0 eV on average.", "Coordinates of k are in the reciprocal axes of the conventional cell.", "The remaining notes are on the crystal's structure and ground state.", "With spin–orbit coupling a gap in r²SCAN is usually too narrow, so it needn't be nearer the real one than the gap without."], "caution": "Some of these results are doubtful; see the notes after them.", "structure": {"cell": {"a": 5.5, "b": 5.569, "c": 13.308, "beta": 101.78}, "sites": [["Bi", "2a", 0.0132, 0, 0.095], ["Bi", "2a", 0.2584, 0.0152, 0.4969], ["Bi", "2a", 0.4248, 0.9689, 0.9002], ["Zr", "2a", 0.3341, 0.5731, 0.6727], ["Nb", "2a", 0.161, 0.5743, 0.3253], ["O", "2a", 0.0227, 0.5733, 0.1883], ["O", "2a", 0.0187, 0.8117, 0.6253], ["O", "2a", 0.0905, 0.2978, 0.6253], ["O", "2a", 0.2269, 0.7754, 0.9984], ["O", "2a", 0.2618, 0.2717, 1.0003], ["O", "2a", 0.3358, 0.6021, 0.8212], ["O", "2a", 0.338, 0.618, 0.5023], ["O", "2a", 0.3464, 0.89, 0.332], ["O", "2a", 0.467, 0.4039, 0.3306]], "relaxed_in": "r²SCAN", "starting_structure": "a guess, made by putting other elements into another crystal's structure, and relaxing or resizing it with learned potentials"}, "values": {"refractive_index_at_long_wavelengths": 2.29, "electronic_permittivity": 5.26, "refractive_index_at_589_nm": 2.37, "refractive_index_at_589_nm_by_polarisation": {"perpendicular to the ab plane": 2.35, "along b": 2.37, "along a": 2.39}, "birefringence_at_long_wavelengths": 0.042, "birefringence_at_589_nm": 0.049, "abbe_number": 24, "onset_of_direct_absorption_at_1_per_μm_eV": 4.31, "onset_above_band_gap_eV": 0.22, "onset_of_direct_absorption_at_10_per_μm_eV": 4.86, "direct_absorption_at_589_nm_per_μm": 0, "efficiency_of_an_ideal_solar_cell_0.5_μm_thick_by_direct_absorption_percent": 0.0}, "ground_state": {"method": "r²SCAN", "program": "dft", "energy_above_hull_meV_per_atom": 5, "magnetic_order": "none"}, "notes_on_the_results": {"notes": ["Every transition is moved up by 0.79 eV, which makes the least direct gap 4.26 eV, as in HSE06. The band gap in HSE06 is 4.09 eV, and without phonons nothing is absorbed between the two.", "The transition across r²SCAN's least direct gap, at the zone-boundary point k = (0, 0, 0.5), is weak: its Kane energy 2|p|²/m is 0.28 eV, as a mean over polarisations. The first transition at that point whose mean Kane energy is 1 eV or more lies 0.14 eV higher.", "Some polarisation reaches 1 per μm at 4.28 eV, and at 4.41 eV all of them do, a spread of 0.14 eV. The first polarisation lies at 7° from c and the last along b, 90° apart.", "Up to 11 eV, the mean ε₂, smoothed, has a peak of 8.9 at 6.3 eV.", "Spin–orbit coupling, which is left out, narrows the least direct gap by 0.46 eV, and may move the onsets by as much.", "The remaining notes are on the crystal's structure and ground state.", "Without spin–orbit coupling, a wide gap in r²SCAN of an oxide of Bi is typically within about 10% of the measured edge of absorption."]}, "run_times": {"this_property": ["HSE06 single point with band energies (28 atoms, 18 k-points, bands at 8 k-points): 81 s on 16 vCPUs (AMD EPYC).", "r²SCAN single point with independent-particle optics, 2 runs (28 atoms, 40 k-points): 67 s (1 k-point for the optics, 65 empty bands) and 19 min (105 empty bands) on 4 vCPUs (AMD EPYC).", "Together these used 1.7 vCPU-hours."]}}